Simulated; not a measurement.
{"material": "Ccce AuSn₄(010) on I4₁/amd Mo₂N(001)", "family": "joints between two conductors", "design": {"substrate": "Mo2N", "film": "AuSn4", "fit": 1}, "method": "One abrupt interface between two stoichiometric slabs in vacuum, at 0 K, with the film strained to the substrate. Indices are on the axes of each space group's standard setting. Each crystal was relaxed beforehand in r²SCAN+rVV10 in VASP. The learned potential PET-MAD ranked its faces and endings, and with D3 chose the arrangement, and but for magnetic metals and some other magnets set the film's thinning and inner displacements and each slab's far face, which DFT holds as they are. r²SCAN+rVV10 in our DFT code (PAW, 480 eV, dipole correction) relaxed up to 6 Å on each side of the interface, and the same atoms of each slab alone, for up to three pairs of endings. The values are those of the pair with the highest work of separation less the cost of its two cuts, which is the potential's less what the bare slabs gain in DFT.", "check_against_measurements": {"summary": "The works were compared with published values for 30 pairs. The 6 pairs of solid elements, whose values rest on estimated surface energies, were 0.27 J/m² off (root mean square), but the 24 of a metal on a carbide, nitride or boride, mostly measured as liquid drops and then raised by 28% (the median by which the solid metals' calculated surface energies exceed their liquids' measured surface tensions), were 1.3 J/m² too high on average, and their differences hardly beat predicting none (1.15 against 1.26 J/m²). The work functions of 41 faces, nearly all of elements, were 0.31 eV off, and 0.11 eV too low on average. Works between other compounds, and the distance, are unchecked. About a fifth of the library was added after this comparison: most of its magnets, ordered alloys and semimetals, every crystal of over 24 atoms, and those with Pr, Nd or a noble gas.", "properties": {"work of separation": {"bar": "missed, with an error in a change of 1.18 J/m², against a bar of 0.45 and 1.44 for predicting no change", "least_change_taken_as_resolved": "1.45 J/m²"}, "contact potential": {"bar": "missed, with an error in a change of 0.41 eV, against a bar of 0.30 and 0.82 for predicting no change", "least_change_taken_as_resolved": "0.45 eV"}}}, "warnings": ["Nothing tests how far the two crystals would react in time, or whether this interface could be grown. Other faces, endings or oxygen contents can give very different values."], "caution": "Some of these results are doubtful; see the notes after them.", "substrate": {"formula": "Mo2N", "space_group": "I4_1/amd", "lattice_lengths_A": [4.255, 4.255, 7.913], "face": "(001)", "cells_in_the_ending": 1, "outer_planes_before_relaxing": "Mo₂N, Mo₂N at 2.1 Å", "on_the_relaxed_bare_face": "each element's outermost atom lies at a depth of 0.0 Å for N and 0.3 Å for Mo", "bare_work_function_eV": 3.76}, "film": {"formula": "AuSn4", "space_group": "Ccce", "lattice_lengths_A": [6.533, 11.803, 6.516], "face": "(010)", "cells_in_the_ending": 1, "outer_planes_before_relaxing": "Au, Sn₄ at 1.5 Å (the cut goes through a plane of Au₂, and leaves it partly filled, with Au)", "on_the_relaxed_bare_face": "each element's outermost atom lies at a depth of 0.0 Å for Au and 0.2 Å for Sn", "note": "The lattice lengths are the unstrained crystal's, and the bare levels the strained film's.", "bare_work_function_eV": 4.46}, "fit": "2 cells of AuSn₄(010) on 5 of Mo₂N(001), with [10-1] along [120], in 90.5 Å² and 130 atoms; the film is strained by +3.3% and +3.0% in the plane and −3.6% along its normal", "values": {"work_of_separation_J_per_m2": 1.91, "shortest_distance_across_A": 2.46, "contact_potential_eV": 0.7}, "standard_errors": {}, "definitions": {"work_of_separation_J_per_m2": "The energy to part the interface into two relaxed slabs, with the film still strained.", "shortest_distance_across_A": "The shortest distance between an atom of the substrate and one of the film.", "contact_potential_eV": "The film's work function less the substrate's, on the bare faces that join."}, "search": ["the learned potential PET-MAD, with D3's dispersion, relaxed 32 placings, and has a work of separation of 2.06 J/m² for this one", "Mo₂N ends, before relaxing and in one cell of its face, in Mo₂N, Mo₂N at 2.1 Å", "AuSn₄ ends, before relaxing and in one cell of its face, in Au, Sn₄ at 1.5 Å (the cut goes through a plane of Au₂, and leaves it partly filled, with Au)"], "other_endings": [], "bonding": "shortest distance across 2.46 Å (Sn–N, the film's atom first); contacts within 1.17 times their covalent radii and 0.7 Å of both atoms' shortest: Sn–N 1.1 per nm² at 2.46 Å, Sn–Mo 22.1 per nm² at 2.79–3.38 Å, Au–Mo 1.1 per nm² at 2.93 Å", "structure": {"cell_A": [[4.255, 8.51, 0.0], [-8.51, 4.255, 0.0], [0.0, 0.0, 34.56]], "symbols": "Mo N Mo Mo N Mo Mo N Mo Mo N Mo Mo N Mo Mo N Mo Mo N Mo Mo N Mo Mo N Mo Mo N Mo Mo N Mo Mo N Mo Mo N Mo Mo N Mo Mo N Mo Mo N Mo Mo N Mo Mo N Mo Mo N Mo Mo N Mo Mo N Mo Mo N Mo Mo N Mo Mo N Mo Mo N Mo Mo N Mo Mo N Mo Mo N Mo Mo N Mo Mo N Mo Au Sn Sn Sn Sn Sn Sn Sn Sn Au Au Sn Sn Sn Sn Sn Sn Sn Sn Au Au Sn Sn Sn Sn Sn Sn Sn Sn Au Au Sn Sn Sn Sn Sn Sn Sn Sn Au", "substrate_atoms": 90, "positions_from_the_learned_potential_A": [[-2.15, 6.51, 6.87], [-4.28, 6.31, 6.57], [-0.01, 8.48, 6.91], [-2.15, 4.26, 8.62], [-2.17, 6.36, 8.86], [-0.03, 6.33, 8.74], [-4.29, 4.28, 10.67], [-2.18, 4.26, 10.75], [-2.11, 6.39, 10.93], [-4.25, 6.39, 12.54], [-4.18, 4.25, 12.75], [-2.06, 8.49, 12.81], [-2.09, 6.38, 14.58], [-4.22, 6.39, 14.58], [0.15, 8.52, 14.86], [-2.07, 4.31, 16.53], [-2.05, 6.39, 16.62], [0.14, 6.38, 16.61], [-2.15, 10.77, 6.87], [-4.28, 10.56, 6.57], [-4.27, 4.22, 6.91], [-2.15, 8.52, 8.62], [-2.17, 10.62, 8.86], [-0.03, 10.59, 8.74], [-4.29, 8.53, 10.67], [-2.18, 8.51, 10.75], [-2.11, 10.64, 10.93], [-4.27, 10.65, 12.56], [-4.18, 8.52, 12.76], [-6.33, 4.24, 12.81], [-2.08, 10.67, 14.74], [-4.22, 10.65, 14.64], [-4.22, 4.24, 14.87], [-2.04, 8.46, 16.51], [-1.98, 10.6, 16.78], [-4.15, 2.1, 16.69], [-6.41, 6.51, 6.87], [-0.03, 2.05, 6.57], [-4.27, 8.48, 6.91], [-6.41, 4.26, 8.62], [-6.42, 6.36, 8.86], [-4.28, 6.33, 8.74], [-0.03, 0.02, 10.67], [-6.43, 4.26, 10.75], [-6.37, 6.39, 10.93], [-0.02, 2.12, 12.56], [-8.43, 4.26, 12.79], [-6.32, 8.51, 12.81], [-6.33, 6.41, 14.8], [0.06, 2.11, 14.64], [-4.23, 8.53, 14.87], [-6.34, 4.24, 16.68], [-6.32, 6.38, 16.86], [-4.23, 6.39, 16.63], [2.1, 6.51, 6.87], [-0.03, 6.31, 6.57], [-4.27, 12.73, 6.91], [2.1, 4.26, 8.62], [2.09, 6.36, 8.86], [-4.28, 10.59, 8.74], [-0.03, 4.28, 10.67], [2.08, 4.26, 10.75], [2.14, 6.39, 10.93], [-0.03, 6.38, 12.54], [0.08, 4.25, 12.76], [2.22, 8.52, 12.8], [2.17, 6.35, 14.77], [0.06, 6.38, 14.58], [-8.4, 4.26, 14.95], [-6.31, 8.51, 16.73], [2.24, 6.37, 16.82], [-4.1, 10.61, 16.73], [-2.15, 2.26, 6.87], [-0.03, 10.56, 6.57], [-0.01, 4.22, 6.91], [2.1, 8.52, 8.62], [-2.17, 2.11, 8.86], [-0.03, 2.08, 8.74], [-0.03, 8.53, 10.67], [2.08, 8.51, 10.75], [-2.11, 2.13, 10.93], [-0.02, 10.64, 12.54], [0.08, 8.51, 12.75], [-2.06, 4.26, 12.81], [-2.08, 2.1, 14.74], [-4.2, 2.13, 14.59], [0.14, 4.24, 14.87], [2.22, 8.51, 16.7], [-2.07, 2.17, 16.79], [0.05, 2.18, 16.74], [-1.99, 6.55, 27.99], [-4.4, 7.75, 27.69], [0.41, 5.36, 27.71], [-7.19, 6.83, 27.75], [-5.32, 10.53, 27.77], [-3.37, 7.25, 24.9], [-0.6, 5.87, 24.91], [-6.92, 7.33, 24.88], [-5.56, 10.06, 24.89], [1.2, 7.62, 23.44], [-0.93, 3.37, 23.43], [-7.71, 5.78, 22.12], [-4.78, 11.6, 22.1], [-4.41, 7.89, 21.77], [0.44, 5.23, 21.78], [-6.76, 5.94, 19.28], [2.82, 6.98, 19.27], [-3.77, 8.36, 18.69], [-0.3, 4.46, 18.71], [-6.29, 8.6, 19.77], [-8.38, 4.43, 27.99], [-2.27, 1.36, 27.69], [-5.97, 3.23, 27.71], [-0.8, 8.96, 27.75], [-3.19, 4.15, 27.77], [-1.25, 0.87, 24.9], [-6.98, 3.74, 24.91], [-0.54, 9.46, 24.88], [-3.43, 3.68, 24.89], [-5.18, 5.5, 23.44], [-3.06, 9.75, 23.43], [-1.13, 7.95, 21.55], [-2.78, 5.24, 21.6], [-2.7, 1.62, 22.04], [-5.53, 2.98, 22.05], [-0.23, 8.18, 18.71], [-3.74, 4.71, 18.83], [-1.37, 1.46, 19.29], [-2.64, 11.45, 19.28], [-4.17, 2.17, 19.6]], "relaxed_positions_A": [[-2.15, 6.51, 6.87], [-4.28, 6.31, 6.57], [-0.01, 8.48, 6.91], [-2.15, 4.26, 8.62], [-2.17, 6.36, 8.86], [-0.03, 6.33, 8.74], [-4.29, 4.28, 10.67], [-2.18, 4.26, 10.75], [-2.11, 6.39, 10.93], [-4.24, 6.38, 12.56], [-4.28, 4.26, 12.78], [-2.16, 8.51, 12.83], [-2.12, 6.39, 14.61], [-4.27, 6.39, 14.64], [-0.03, 8.52, 14.87], [-2.18, 4.32, 16.58], [-2.19, 6.4, 16.62], [-0.03, 6.39, 16.64], [-2.15, 10.77, 6.87], [-4.28, 10.56, 6.57], [-4.27, 4.22, 6.91], [-2.15, 8.52, 8.62], [-2.17, 10.62, 8.86], [-0.03, 10.59, 8.74], [-4.29, 8.53, 10.67], [-2.18, 8.51, 10.75], [-2.11, 10.64, 10.93], [-4.24, 10.64, 12.56], [-4.28, 8.52, 12.78], [-6.42, 4.25, 12.84], [-2.14, 10.64, 14.68], [-4.28, 10.65, 14.63], [-4.34, 4.26, 14.9], [-2.17, 8.5, 16.58], [-2.15, 10.64, 16.72], [-4.26, 2.07, 16.7], [-6.41, 6.51, 6.87], [-0.03, 2.05, 6.57], [-4.27, 8.48, 6.91], [-6.41, 4.26, 8.62], [-6.42, 6.36, 8.86], [-4.28, 6.33, 8.74], [-0.03, 0.02, 10.67], [-6.43, 4.26, 10.75], [-6.37, 6.39, 10.93], [0.01, 2.12, 12.58], [-8.54, 4.26, 12.79], [-6.4, 8.49, 12.83], [-6.35, 6.41, 14.84], [0.0, 2.13, 14.67], [-4.34, 8.52, 14.9], [-6.45, 4.22, 16.64], [-6.54, 6.36, 16.9], [-4.37, 6.39, 16.73], [2.1, 6.51, 6.87], [-0.03, 6.31, 6.57], [-4.27, 12.73, 6.91], [2.1, 4.26, 8.62], [2.09, 6.36, 8.86], [-4.28, 10.59, 8.74], [-0.03, 4.28, 10.67], [2.08, 4.26, 10.75], [2.14, 6.39, 10.93], [-0.01, 6.38, 12.54], [-0.02, 4.24, 12.77], [2.11, 8.52, 12.84], [2.12, 6.37, 14.76], [0.0, 6.38, 14.58], [-8.55, 4.27, 14.93], [-6.45, 8.51, 16.74], [2.07, 6.36, 16.81], [-4.34, 10.63, 16.71], [-2.15, 2.26, 6.87], [-0.03, 10.56, 6.57], [-0.01, 4.22, 6.91], [2.1, 8.52, 8.62], [-2.17, 2.11, 8.86], [-0.03, 2.08, 8.74], [-0.03, 8.53, 10.67], [2.08, 8.51, 10.75], [-2.11, 2.13, 10.93], [-0.01, 10.64, 12.56], [-0.02, 8.52, 12.76], [-2.15, 4.26, 12.84], [-2.15, 2.12, 14.79], [-4.27, 2.14, 14.62], [-0.03, 4.24, 14.88], [2.07, 8.49, 16.68], [-2.21, 2.14, 16.86], [-0.16, 2.23, 16.75], [-1.8, 7.51, 28.18], [-4.2, 8.71, 27.89], [0.61, 6.32, 27.9], [-6.99, 7.79, 27.94], [-5.12, 11.49, 27.96], [-3.18, 8.21, 25.09], [-0.4, 6.83, 25.1], [-6.73, 8.29, 25.07], [-5.36, 11.02, 25.08], [1.4, 8.58, 23.63], [-0.73, 4.33, 23.62], [-7.4, 7.01, 22.11], [-4.59, 12.56, 22.18], [-3.97, 8.67, 21.9], [0.66, 6.26, 21.96], [-6.14, 6.1, 19.31], [2.97, 7.39, 19.36], [-4.01, 8.55, 18.69], [-0.21, 4.53, 18.75], [-6.34, 8.96, 20.18], [-8.18, 5.39, 28.18], [-2.07, 2.32, 27.89], [-5.78, 4.19, 27.9], [-0.61, 9.92, 27.94], [-2.99, 5.11, 27.96], [-1.05, 1.83, 25.09], [-6.79, 4.7, 25.1], [-0.34, 10.42, 25.07], [-3.23, 4.64, 25.08], [-4.99, 6.46, 23.63], [-2.86, 10.71, 23.62], [-0.85, 8.97, 21.67], [-2.43, 6.01, 21.74], [-2.65, 2.61, 22.25], [-5.4, 3.99, 22.11], [-0.16, 8.3, 18.67], [-3.35, 4.85, 19.13], [-1.19, 1.88, 19.67], [-2.5, 11.68, 19.35], [-4.1, 2.31, 19.62]], "largest_force_eV_per_A": 0.072}, "notes_on_the_results": {"warnings": ["The joined cell has rearranged, moving an atom of Au in AuSn₄ by 2.4 Å, and another search could end elsewhere.", "In the joined cell, through much of the slab of AuSn₄, some distances between neighbours have changed by about 0.5 Å beyond any strain, so it may no longer have the structure that is named."]}, "run_times": ["structure search with the learned potential PET-MAD and D3 (130 atoms): 289 s on 16 vCPUs (AMD EPYC).", "r²SCAN+rVV10 relaxation of a slab in our DFT code, 4 runs (40 to 130 atoms): 44 to 1,121 s each on 16 vCPUs (AMD EPYC, Intel Xeon).", "r²SCAN+rVV10 single point of a slab in our DFT code, 3 runs (40 to 130 atoms): 71 to 302 s each on 16 vCPUs (Intel Xeon)."]}